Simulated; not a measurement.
{"series": "Crystals in Fm-3m with 1 In, 1 Zr and 2 X in the primitive cell: Hall coefficients", "what_changes": "the element X, and at times its site or the structure's type", "about": "These values are gathered from the members' own records, and the series may have further members that aren't given here. A pair of members is compared in the methods that have both. The methods disagree on it if two put it in opposite orders, each by more than any stated margin, and it's otherwise too close to tell if one is within that margin. Signs are counted likewise. A percentage is null where the mean size is within the margin. Agreement between methods doesn't show that they're right.", "quantities": [{"quantity": "the mean weak-field Hall coefficient at 295 K, for equal mean free paths, in 1e-10 m³/C", "methods_and_checks": ["Plane-wave PAW DFT, on perfect crystals at zero pressure, some of which may really be disordered, or stable only at another pressure or temperature. The main method is r²SCAN. Every method takes the main one's 0 K lattice. The transport is semiclassical, and the scattering isn't calculated: all states are assumed to have equal paths. The mean is a third of the Hall tensor's trace, and is negative for electrons. Our Hall coefficients missed their lab check, which was fixed beforehand for equal paths. In 15 nonmagnetic compounds at room temperature, two of them silicides and none an aluminide, the main method's differed from the measured ones by a median 59%, with one sign wrong, and 5 of 14 elements' signs were wrong too. For equal times the compounds' differed by 57%, with no sign wrong. With the phonons' own scattering they differed by 39%, with no sign wrong, in the 14 that gave a value. Most of the measurements are of films or were read off figures, and three doubtful ones were left out. Other studies of three of our worst misses, which we looked for only afterwards, differ from those used by up to tenfold and lie nearer to ours, so these figures may overstate our errors up to twofold."], "members": [{"member": "Ni2ZrIn (Fm-3m)", "note": "In HSE06 the program warned of a possible lower state, with a gap or unpaired spins, though true metals can get that warning too. None was searched for. The mean Hall coefficient's sign depends on the scattering: r²SCAN's for equal paths is the opposite of that for the phonons' own scattering in r²SCAN, PBEsol and RPBE, and so may be wrong. In r²SCAN its bands' parts of the mean Hall coefficient for equal paths nearly cancel, so unequal scattering could change even its sign.", "r²SCAN": 0.002, "PBEsol": 0.049, "LAK": -0.042, "HSE06": 0.218, "r²SCAN with spin–orbit coupling": -0.003}, {"member": "Cu2ZrIn (Fm-3m)", "r²SCAN": -2.27, "PBEsol": -2.27, "LAK": -2.19, "HSE06": -2.03, "r²SCAN with spin–orbit coupling": -2.27}, {"member": "Pt2ZrIn (Fm-3m)", "note": "Its lattice has imaginary harmonic phonons at 295 K in r²SCAN, PBEsol and RPBE, of up to 6.7i meV. Whether the real crystal keeps this structure wasn't calculated. In r²SCAN the program warned that its phonons hadn't converged with their meshes. In r²SCAN its bands' parts of the mean Hall coefficient for equal paths nearly cancel, so unequal scattering could change even its sign.", "r²SCAN": 0.035, "PBEsol": 0.053, "LAK": 0.065, "HSE06": 0.066, "r²SCAN with spin–orbit coupling": -0.076}, {"member": "Au2ZrIn (Fm-3m)", "r²SCAN": -4.5, "PBEsol": -4.43, "LAK": -4.46, "HSE06": -4.29, "r²SCAN with spin–orbit coupling": -4.56}], "agreement": {"margin": 0.05, "all methods": {"on_each_member's_sign": {"agree": 2, "disagree": 1, "too_close_to_tell": 1}, "on_each_pair's_order": {"agree": 5, "disagree": 1}}, "PBEsol against r²SCAN": {"on_each_member's_sign": {"agree": 2, "disagree": 0, "too_close_to_tell": 2}, "on_each_pair's_order": {"agree": 5, "disagree": 0, "too_close_to_tell": 1}, "mean_difference": 0.0338, "mean_absolute_difference_as_percent_of_the_mean_size": 2.0, "mean_absolute_difference_in_changes_between_members_as_percent_of_their_mean_size": 1.5}, "LAK against r²SCAN": {"on_each_member's_sign": {"agree": 2, "disagree": 0, "too_close_to_tell": 2}, "on_each_pair's_order": {"agree": 5, "disagree": 0, "too_close_to_tell": 1}, "mean_difference": 0.0265, "mean_absolute_difference_as_percent_of_the_mean_size": 2.9, "mean_absolute_difference_in_changes_between_members_as_percent_of_their_mean_size": 2.4}, "HSE06 against r²SCAN": {"on_each_member's_sign": {"agree": 2, "disagree": 0, "too_close_to_tell": 2}, "on_each_pair's_order": {"agree": 5, "disagree": 0, "too_close_to_tell": 1}, "mean_difference": 0.174, "mean_absolute_difference_as_percent_of_the_mean_size": 10.2, "mean_absolute_difference_in_changes_between_members_as_percent_of_their_mean_size": 4.0}, "r²SCAN with spin–orbit coupling against r²SCAN": {"on_each_member's_sign": {"agree": 2, "disagree": 0, "too_close_to_tell": 2}, "on_each_pair's_order": {"agree": 5, "disagree": 0, "too_close_to_tell": 1}, "mean_difference": -0.044, "mean_absolute_difference_as_percent_of_the_mean_size": 2.6, "mean_absolute_difference_in_changes_between_members_as_percent_of_their_mean_size": 2.4}}}, {"quantity": "the mean weak-field Hall coefficient at 295 K, for equal relaxation times, in 1e-10 m³/C", "methods_and_checks": ["Plane-wave PAW DFT, on perfect crystals at zero pressure, some of which may really be disordered, or stable only at another pressure or temperature. The main method is r²SCAN. Every method takes the main one's 0 K lattice. The transport is semiclassical, and the scattering isn't calculated: all states are assumed to have equal times. The mean is a third of the Hall tensor's trace, and is negative for electrons. Our Hall coefficients missed their lab check, which was fixed beforehand for equal paths. In 15 nonmagnetic compounds at room temperature, two of them silicides and none an aluminide, the main method's differed from the measured ones by a median 59%, with one sign wrong, and 5 of 14 elements' signs were wrong too. For equal times the compounds' differed by 57%, with no sign wrong. With the phonons' own scattering they differed by 39%, with no sign wrong, in the 14 that gave a value. Most of the measurements are of films or were read off figures, and three doubtful ones were left out. Other studies of three of our worst misses, which we looked for only afterwards, differ from those used by up to tenfold and lie nearer to ours, so these figures may overstate our errors up to twofold."], "members": [{"member": "Ni2ZrIn (Fm-3m)", "note": "In HSE06 the program warned of a possible lower state, with a gap or unpaired spins, though true metals can get that warning too. None was searched for. The mean Hall coefficient's sign depends on the scattering: r²SCAN's for equal paths is the opposite of that for the phonons' own scattering in r²SCAN, PBEsol and RPBE, and so may be wrong. In r²SCAN its bands' parts of the mean Hall coefficient for equal paths nearly cancel, so unequal scattering could change even its sign.", "r²SCAN": 0.102, "PBEsol": 0.082, "LAK": 0.166, "HSE06": 0.64, "r²SCAN with spin–orbit coupling": 0.099}, {"member": "Cu2ZrIn (Fm-3m)", "r²SCAN": -2.42, "PBEsol": -2.44, "LAK": -2.34, "HSE06": -2.19, "r²SCAN with spin–orbit coupling": -2.42}, {"member": "Pt2ZrIn (Fm-3m)", "note": "Its lattice has imaginary harmonic phonons at 295 K in r²SCAN, PBEsol and RPBE, of up to 6.7i meV. Whether the real crystal keeps this structure wasn't calculated. In r²SCAN the program warned that its phonons hadn't converged with their meshes. In r²SCAN its bands' parts of the mean Hall coefficient for equal paths nearly cancel, so unequal scattering could change even its sign.", "r²SCAN": 0.223, "PBEsol": 0.255, "LAK": 0.175, "HSE06": 0.269, "r²SCAN with spin–orbit coupling": -0.054}, {"member": "Au2ZrIn (Fm-3m)", "r²SCAN": -4.33, "PBEsol": -4.25, "LAK": -4.29, "HSE06": -4.13, "r²SCAN with spin–orbit coupling": -4.29}], "agreement": {"margin": 0.05, "all methods": {"on_each_member's_sign": {"agree": 3, "disagree": 1}, "on_each_pair's_order": {"agree": 5, "disagree": 1}}, "PBEsol against r²SCAN": {"on_each_member's_sign": {"agree": 4, "disagree": 0}, "on_each_pair's_order": {"agree": 6, "disagree": 0}, "mean_difference": 0.018, "mean_absolute_difference_as_percent_of_the_mean_size": 2.1, "mean_absolute_difference_in_changes_between_members_as_percent_of_their_mean_size": 2.2}, "LAK against r²SCAN": {"on_each_member's_sign": {"agree": 4, "disagree": 0}, "on_each_pair's_order": {"agree": 5, "disagree": 0, "too_close_to_tell": 1}, "mean_difference": 0.034, "mean_absolute_difference_as_percent_of_the_mean_size": 3.3, "mean_absolute_difference_in_changes_between_members_as_percent_of_their_mean_size": 2.5}, "HSE06 against r²SCAN": {"on_each_member's_sign": {"agree": 4, "disagree": 0}, "on_each_pair's_order": {"agree": 5, "disagree": 1}, "mean_difference": 0.254, "mean_absolute_difference_as_percent_of_the_mean_size": 14.3, "mean_absolute_difference_in_changes_between_members_as_percent_of_their_mean_size": 9.3}, "r²SCAN with spin–orbit coupling against r²SCAN": {"on_each_member's_sign": {"agree": 3, "disagree": 1}, "on_each_pair's_order": {"agree": 5, "disagree": 1}, "mean_difference": -0.06, "mean_absolute_difference_as_percent_of_the_mean_size": 4.5, "mean_absolute_difference_in_changes_between_members_as_percent_of_their_mean_size": 5.9}}}, {"quantity": "the mean weak-field Hall coefficient at 295 K, for the phonons' own scattering, in 1e-10 m³/C", "methods_and_checks": ["Plane-wave PAW DFT, on perfect crystals at zero pressure, some of which may really be disordered, or stable only at another pressure or temperature. The main method is r²SCAN. The linearised Boltzmann equation was solved at 295 K, at each functional's own 0 K lattice and without spin–orbit coupling, with harmonic phonons and their couplings from density-functional perturbation theory. It leaves out thermal expansion, anharmonicity, defects and all other scattering. The mean is a third of the Hall tensor's trace, and is negative for electrons. Our Hall coefficients missed their lab check, which was fixed beforehand for equal paths. In 15 nonmagnetic compounds at room temperature, two of them silicides and none an aluminide, the main method's differed from the measured ones by a median 59%, with one sign wrong, and 5 of 14 elements' signs were wrong too. For equal times the compounds' differed by 57%, with no sign wrong. With the phonons' own scattering they differed by 39%, with no sign wrong, in the 14 that gave a value. Most of the measurements are of films or were read off figures, and three doubtful ones were left out. Other studies of three of our worst misses, which we looked for only afterwards, differ from those used by up to tenfold and lie nearer to ours, so these figures may overstate our errors up to twofold."], "members": [{"member": "Ni2ZrIn (Fm-3m)", "note": "In HSE06 the program warned of a possible lower state, with a gap or unpaired spins, though true metals can get that warning too. None was searched for.", "r²SCAN": -0.649, "PBEsol": -0.551, "RPBE": -0.373}, {"member": "Cu2ZrIn (Fm-3m)", "r²SCAN": -2.42, "PBEsol": -2.43, "RPBE": -2.71}, {"member": "Pt2ZrIn (Fm-3m)", "note": "Its lattice has imaginary harmonic phonons at 295 K in r²SCAN, PBEsol and RPBE, of up to 6.7i meV. Whether the real crystal keeps this structure wasn't calculated. In r²SCAN the program warned that its phonons hadn't converged with their meshes. There's no value in r²SCAN, PBEsol and RPBE."}, {"member": "Au2ZrIn (Fm-3m)", "r²SCAN": -4.68, "PBEsol": -4.56, "RPBE": -4.84}], "agreement": {"margin": 0.05, "all methods": {"on_each_member's_sign": {"agree": 3, "disagree": 0}, "on_each_pair's_order": {"agree": 3, "disagree": 0}}, "PBEsol against r²SCAN": {"on_each_member's_sign": {"agree": 3, "disagree": 0}, "on_each_pair's_order": {"agree": 3, "disagree": 0}, "mean_difference": 0.0693, "mean_absolute_difference_as_percent_of_the_mean_size": 2.9, "mean_absolute_difference_in_changes_between_members_as_percent_of_their_mean_size": 3.2}, "RPBE against r²SCAN": {"on_each_member's_sign": {"agree": 3, "disagree": 0}, "on_each_pair's_order": {"agree": 3, "disagree": 0}, "mean_difference": -0.058, "mean_absolute_difference_as_percent_of_the_mean_size": 9.4, "mean_absolute_difference_in_changes_between_members_as_percent_of_their_mean_size": 14.0}}}, {"quantity": "the transverse magnetoresistance at 295 K, in 10 T and for a path of 10 nm, in %", "methods_and_checks": ["Plane-wave PAW DFT, on perfect crystals at zero pressure, some of which may really be disordered, or stable only at another pressure or temperature. The main method is r²SCAN. Every method takes the main one's 0 K lattice. The transport is semiclassical, and the scattering isn't calculated: all states are assumed to have equal paths. It's a mean over three axes at right angles, and has no lab check."], "members": [{"member": "Ni2ZrIn (Fm-3m)", "note": "In HSE06 the program warned of a possible lower state, with a gap or unpaired spins, though true metals can get that warning too. None was searched for.", "r²SCAN": 1.5, "PBEsol": 1.6, "LAK": 1.5, "HSE06": 1.7, "r²SCAN with spin–orbit coupling": 1.5}, {"member": "Cu2ZrIn (Fm-3m)", "r²SCAN": 0.2, "PBEsol": 0.21, "LAK": 0.19, "HSE06": 0.2, "r²SCAN with spin–orbit coupling": 0.2}, {"member": "Pt2ZrIn (Fm-3m)", "note": "Its lattice has imaginary harmonic phonons at 295 K in r²SCAN, PBEsol and RPBE, of up to 6.7i meV. Whether the real crystal keeps this structure wasn't calculated. In r²SCAN the program warned that its phonons hadn't converged with their meshes.", "r²SCAN": 1.5, "PBEsol": 1.5, "LAK": 1.5, "HSE06": 1.5, "r²SCAN with spin–orbit coupling": 1.3}, {"member": "Au2ZrIn (Fm-3m)", "r²SCAN": 0.37, "PBEsol": 0.37, "LAK": 0.35, "HSE06": 0.31, "r²SCAN with spin–orbit coupling": 0.3}], "agreement": {"margin": 0.01, "all methods": {"on_each_member's_sign": {"agree": 4, "disagree": 0}, "on_each_pair's_order": {"agree": 5, "disagree": 0, "too_close_to_tell": 1}}, "PBEsol against r²SCAN": {"on_each_member's_sign": {"agree": 4, "disagree": 0}, "on_each_pair's_order": {"agree": 5, "disagree": 0, "too_close_to_tell": 1}, "mean_difference": 0.0275, "mean_absolute_difference_as_percent_of_the_mean_size": 3.1, "mean_absolute_difference_in_changes_between_members_as_percent_of_their_mean_size": 6.2}, "LAK against r²SCAN": {"on_each_member's_sign": {"agree": 4, "disagree": 0}, "on_each_pair's_order": {"agree": 5, "disagree": 0, "too_close_to_tell": 1}, "mean_difference": -0.0075, "mean_absolute_difference_as_percent_of_the_mean_size": 0.8, "mean_absolute_difference_in_changes_between_members_as_percent_of_their_mean_size": 1.4}, "HSE06 against r²SCAN": {"on_each_member's_sign": {"agree": 4, "disagree": 0}, "on_each_pair's_order": {"agree": 5, "disagree": 0, "too_close_to_tell": 1}, "mean_difference": 0.035, "mean_absolute_difference_as_percent_of_the_mean_size": 7.3, "mean_absolute_difference_in_changes_between_members_as_percent_of_their_mean_size": 15.5}, "r²SCAN with spin–orbit coupling against r²SCAN": {"on_each_member's_sign": {"agree": 4, "disagree": 0}, "on_each_pair's_order": {"agree": 5, "disagree": 0, "too_close_to_tell": 1}, "mean_difference": -0.0675, "mean_absolute_difference_as_percent_of_the_mean_size": 7.6, "mean_absolute_difference_in_changes_between_members_as_percent_of_their_mean_size": 13.3}}}]}